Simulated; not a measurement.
{"formula": "Zr2ON2", "space_group": "P1", "property": "point defect", "of": {"defect": "F on O's site", "site": ["O", "1a", 0.0242, 0.7512, 0.0315]}, "method": {"name": "HSE06 supercell at one k-point, with the atoms held where r²SCAN left them after a search in PBEsol, and corrected for its size", "program": "VASP 6.6.1, with our DFT code for the band gap and the permittivities, and pydefect 0.10.1 for the correction"}, "notes": ["Only the nearest neighbours are listed, so longer bonds may be left out.", "The remaining notes are on the crystal's structure and ground state.", "The gap in r²SCAN is typically 20 to 30% too narrow, by our tests."], "caution": "Some of these results are doubtful; see the notes after them.", "structure": {"cell": {"a": 8.784, "b": 8.788, "c": 8.79, "alpha": 109.63, "beta": 109.41, "gamma": 109.35}, "sites": [["Zr", "1a", 0, 0, 0], ["Zr", "1a", 0.0012, 0.4944, 0.5106], ["Zr", "1a", 0.0302, 0.2719, 0.8198], ["Zr", "1a", 0.21, 0.2385, 0.5383], ["Zr", "1a", 0.2387, 0.0142, 0.7858], ["Zr", "1a", 0.2442, 0.5279, 0.2992], ["Zr", "1a", 0.2882, 0.8159, 0.0389], ["Zr", "1a", 0.4627, 0.7696, 0.749], ["Zr", "1a", 0.4892, 0.0564, 0.5672], ["Zr", "1a", 0.5119, 0.5708, 0.0764], ["Zr", "1a", 0.529, 0.2729, 0.3287], ["Zr", "1a", 0.7157, 0.7443, 0.5426], ["Zr", "1a", 0.7391, 0.5291, 0.7797], ["Zr", "1a", 0.7413, 0.0186, 0.2923], ["Zr", "1a", 0.7876, 0.3154, 0.0439], ["Zr", "1a", 0.9616, 0.7697, 0.2564], ["O", "1a", 0.0242, 0.7512, 0.0315], ["O", "1a", 0.2342, 0.5567, 0.0456], ["O", "1a", 0.2908, 0.3005, 0.824], ["O", "1a", 0.4725, 0.4809, 0.2714], ["O", "1a", 0.5227, 0.0641, 0.8366], ["O", "1a", 0.7342, 0.2477, 0.2363], ["O", "1a", 0.7813, 0.2852, 0.7797], ["O", "1a", 0.9894, 0.0372, 0.2551], ["N", "1a", 0.0071, 0.2542, 0.0601], ["N", "1a", 0.0186, 0.5684, 0.2999], ["N", "1a", 0.2052, 0.7559, 0.7557], ["N", "1a", 0.2159, 0.9833, 0.5178], ["N", "1a", 0.2618, 0.49, 0.5256], ["N", "1a", 0.2816, 0.0721, 0.0606], ["N", "1a", 0.4769, 0.3012, 0.5524], ["N", "1a", 0.4851, 0.7976, 0.5154], ["N", "1a", 0.5129, 0.0191, 0.324], ["N", "1a", 0.5205, 0.7866, 0.0185], ["N", "1a", 0.7003, 0.5104, 0.012], ["N", "1a", 0.72, 0.7672, 0.8053], ["N", "1a", 0.7611, 0.7989, 0.3323], ["N", "1a", 0.7878, 0.5335, 0.556], ["N", "1a", 0.974, 0.2637, 0.5613], ["N", "1a", 0.9777, 0.9957, 0.742]], "relaxed_in": "r²SCAN", "starting_structure": "a calculated one from the Materials Project"}, "values": {"host_band_gap_eV": 2.65, "stable_charges": [1, 0], "transition_levels": [{"charges": "+1/0", "above_valence_band_eV": 2.64, "below_conduction_band_eV": 0.01, "kind": "shallow donor"}]}, "ground_state": {"method": "r²SCAN", "program": "our DFT code", "energy_above_hull_meV_per_atom": 0, "magnetic_order": "none"}, "notes_on_the_results": {"notes": ["Charges from +1 to −1 were calculated, in a supercell of 80 atoms whose images lie 10.1 Å apart. There, at one mean-value k-point, away from Γ, VASP relaxed 13 defect structures with PBEsol, and then, with r²SCAN, the best at each charge that the defect held. A relaxation stops, often at its first step in the second functional, once it is predicted to gain under 4 meV more in the first or 8 meV in the second, and that gain is counted. One that runs out of steps may have up to 50 meV left. The size correction (after Kumagai and Oba) uses a static permittivity of 26 to 30 by axis. Of three sites it is on the one that is lowest at a charge of +1, by 0.04 and 0.12 eV in PBEsol. Its other charges were started only there, and on another site its levels may differ. Of the eight sites that O has, only three were calculated.", "VASP then ran HSE06 on two of the defect's structures and on the perfect cell, with the atoms held. Those are the states that were stable in r²SCAN or might become so, and the hybrid hasn't tested any other charge. The valence-band top is the perfect cell's highest level, moved by r²SCAN's step from its k-point to the true top, and the gap of 2.6 eV is HSE06's by our DFT code.", "As the Fermi level rises through the gap, the defect's charge goes from +1 to 0. (+1/0) is shallow: no deeper state of its electron was found, and a hydrogen-like model with a calculated band mass of 0.67 free-electron masses binds it by roughly 0.011 eV. No negative state was found to be stable in the gap.", "Counting from the valence-band top, the study from r²SCAN's energies, in the same gap, has (+1/0) shallow, about 0.011 eV from the conduction-band bottom by a hydrogen-like model.", "At a charge of +1, it has 4 Zr at 2.26 to 2.52 Å, where O had 4 Zr at 2.17 to 2.36 Å.", "In HSE06 some of the charge is in a band at a charge of 0, so that state is left out.", "At a charge of −1 the extra electrons spread widely from each of the search's usual starting structures that settled in PBEsol, whose conduction band lies too low. So four distorted starting structures were relaxed again at a k-point where that band lies 0.56 eV higher. The lowest structure that kept those electrons localised was relaxed in r²SCAN at the usual k-point, and kept them there too.", "These further numbers aren't settled. A state at a charge of 0 isn't counted, since some of the charge is in a band. If it is counted, then by HSE06's own states, at +1 and 0, (+1/0) lies 0.22 eV inside the conduction band. The energy of so spread an electron depends on the cell. At its one k-point, the perfect crystal's lowest empty level lies 0.41 eV above the conduction-band bottom, and the electron gains up to 0.13 eV by exchange with itself.", "A shallow level's depth isn't the hybrid's own, since the model takes its mass and permittivity from the study in r²SCAN. HSE06 often makes so wide a gap too narrow, by a few tenths of an eV or, in the widest, by over 2 eV, so levels may lie further from one edge or both than is given, and one just inside the true gap may be missed.", "Another form of this crystal is 2 meV per atom lower, so this one may be unstable to a distortion that this supercell can't hold."], "on_the_method": {"known_error": "Twenty donors' levels were 0.13 eV from measured ones on average, but the eight deeper than 0.1 eV were 0.3 off and the worst 1.2."}}, "run_times": {"this_property": ["Our DFT code, r²SCAN single point (40 atoms, 3×3×3 k-mesh): 23 s on 16 vCPUs (Intel Xeon).", "Our DFT code, HSE06 single point with band energies (40 atoms, 3×3×3 k-mesh, bands at 2 k-points): 7.7 min on 32 vCPUs (Intel Xeon).", "Our DFT code, r²SCAN single point with band energies (40 atoms, 48 k-points, bands at 4 k-points): 19 s on 16 vCPUs (Intel Xeon).", "Our DFT code, r²SCAN DFPT Γ-point phonons, permittivity and Born charges with their ground state (40 atoms, 3×3×3 k-mesh, further k-points of its own for the field's response): 8.4 min on 16 vCPUs (Intel Xeon).", "pydefect, finite-size charge corrections, 17 runs: 2 to 6 s each on 4 vCPUs, summing to 43 s.", "Its runs, timed or not, include those on the perfect crystal, and the semilocal search for the defect's structures."]}}